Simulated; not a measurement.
{"formula": "RuTeSe", "space_group": "Fdd2", "property": "spin–orbit splittings at the band edges", "method": {"name": "r²SCAN with spin–orbit coupling", "program": "dft", "known_error": "In our tests on 11 semiconductors with no atom heavier than tellurium, r²SCAN's split-off energies were typically 5% under the measured ones (in Carrier and Wei, arXiv:cond-mat/0403409), while its gaps are usually too narrow, and its spin splittings have had only one test against measurement (Sakano et al., arXiv:1205.3005)."}, "notes": ["The bands, and so the gap, were made self-consistent with spin–orbit coupling, with no atom moved.", "Coordinates of k are in the reciprocal axes of the conventional cell."], "caution": "Some of these results are doubtful; see the notes after them.", "values": {"r²SCAN_gap_without_the_coupling_eV": 0.58, "r²SCAN_gap_with_the_coupling_eV": 0.52, "valence_top_at": "near k = (0.77, 0, 0)", "conduction_bottom_at": "near k = (0.96, 0, 0)", "valence_spin_splitting_meV": 10, "conduction_spin_splitting_meV": 8, "conduction_spin_splitting_coefficient_α_eV_Å": 0.16}, "structure": {"cell": {"a": 10.287, "b": 12.464, "c": 7.81}, "sites": [["Ru", "16b", 0.0048, 0.2425, 0], ["Te", "16b", 0.1071, 0.0702, 0.5005], ["Se", "16b", 0.1095, 0.0616, 0.999]], "relaxed_in": "r²SCAN", "starting_structure": "a calculated one from the Alexandria database"}, "ground_state": {"method": "r²SCAN", "program": "dft", "energy_above_hull_meV_per_atom": 72, "magnetic_order": "none"}, "notes_on_the_results": {"notes": ["r²SCAN's gap with the coupling, 0.52 eV, is well under HSE06's with spin–orbit coupling, 0.96, which can make the spin splittings many times too large.", "Without the coupling, neither edge is a threefold level that lies clear of the other bands, so no split-off energy is given.", "Spins at the valence edge: the band's two branches lie 10 meV apart. The edge lies 0.140 Å⁻¹ from the zone-boundary point k = (1, 0, 0), where time reversal makes them meet, and 216 meV higher than the band there. That is more than the splitting, so the edge has been moved by something else, and no linear coefficient describes it.", "Spins at the conduction edge: the band's two branches lie 8.4 meV apart. The edge lies 0.025 Å⁻¹ from the zone-boundary point k = (1, 0, 0), where time reversal makes them meet, and 1.6 meV lower than the band there. Near that point they part by 2αk, with a linear coefficient α of 0.16 eV Å along [1 0 0] and next to nothing across it. The spins keep mostly to one axis, along [0 1 0]. Their component along it makes up 100% of their squared length, with each direction of k weighted by its splitting squared. Rashba's pattern makes up 50% of the spins' squared length, with the same weights.", "The remaining notes are on the crystal's structure and ground state.", "Another structure of this formula, one from the Materials Project in space group P2_13, lies 56 meV per atom below the crystal.", "Without spin–orbit coupling, a narrow gap in r²SCAN of a compound of Sb, Te, Hg or Tl can be too wide as well as too narrow."]}, "run_times": {"this_property": ["r²SCAN+SOC single point with band energies (12 atoms, 75 k-points, with a search for the band edges over many further k-points): 70 s on 16 vCPUs (AMD EPYC)."]}}